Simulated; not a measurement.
{"series": "He through openings in monolayer 1T-HfS₂", "what_changes": "the opening", "about": "These values are gathered from the members' own records, and the series may have further members that aren't given here. A pair of members is compared in the methods that have both. The methods disagree on it if two put it in opposite orders, each by more than any stated margin, and it's otherwise too close to tell if one is within that margin. Signs are counted likewise. A percentage is null where the mean size is within the margin. Agreement between methods doesn't show that they're right.", "quantities": [{"quantity": "the highest saddle on the lowest way through that was found, over the free gas and the empty sheet (negative where it's no barrier to a molecule that comes from the gas), in eV", "methods_and_checks": ["Plane-wave PAW DFT in VASP 6.6.1, on a neutral, free-standing sheet. r²SCAN+rVV10 (in TaS₂ and NbS₂, rev-vdW-DF2) relaxed the minima and paths, which the learned potential PET-MAD-S 1.6 proposed, and the other functionals are single points at its structures. Energies are static, with no zero-point terms. This kind missed four of its five marks against measurements, in r²SCAN+rVV10, one of them only for want of two rates. The barriers out of bilayer silica's cage for Ar, Kr and Xe are 1% under, 11% over and 22% over those that we infer from release temperatures on Ru (Zhong et al., Adv. Funct. Mater. 29, 1806583), so their rise from Ar to Xe is 57% too steep. Ten wells on graphene are 19% deeper in all than values scaled from graphite's, and neon's twice as deep. Three wells' heights are within 4%. Of twelve measured limits on rates through perfect sheets, ten are met, and for two we have no rate. We found no measured barrier for a known vacancy, boundary or hole, so those are unchecked. The search can miss a lower path or minimum. Eight random cases were searched again, harder and from another seed: seven gave the same within 2 meV, and one a top 16% higher. In cells 1.8 times as large, three cases on graphene and h-BN had tops and wells within 7%. The other functionals are at the main one's lattice constant, so part of their spread is strain. In graphene and h-BN, RPBE gains about 0.8 eV for each Å by which the sheet's bonds lengthen in all, which can be most of a low barrier, and rev-vdW-DF2 a third of that. On the chalcogenides that turns the relaxations' noise into up to 0.01 eV, or all of helium's well. "], "members": [{"member": "no defect", "r²SCAN+rVV10": 3.49, "HSE06+D3(BJ)": 3.49, "rev-vdW-DF2": 3.31, "RPBE+D3(0)": 3.42}, {"member": "one S vacancy in the upper face", "r²SCAN+rVV10": 2.27, "HSE06+D3(BJ)": 2.22, "rev-vdW-DF2": 2.22, "RPBE+D3(0)": 2.34}], "agreement": {"margin": 0.05, "all methods": {"on_each_member's_sign": {"agree": 2, "disagree": 0}, "on_each_pair's_order": {"agree": 1, "disagree": 0}}, "HSE06+D3(BJ) against r²SCAN+rVV10": {"on_each_member's_sign": {"agree": 2, "disagree": 0}, "on_each_pair's_order": {"agree": 1, "disagree": 0}, "mean_difference": -0.025, "mean_absolute_difference_as_percent_of_the_mean_size": 0.9, "mean_absolute_difference_in_changes_between_members_as_percent_of_their_mean_size": 4.1}, "rev-vdW-DF2 against r²SCAN+rVV10": {"on_each_member's_sign": {"agree": 2, "disagree": 0}, "on_each_pair's_order": {"agree": 1, "disagree": 0}, "mean_difference": -0.115, "mean_absolute_difference_as_percent_of_the_mean_size": 4.0, "mean_absolute_difference_in_changes_between_members_as_percent_of_their_mean_size": 10.7}, "RPBE+D3(0) against r²SCAN+rVV10": {"on_each_member's_sign": {"agree": 2, "disagree": 0}, "on_each_pair's_order": {"agree": 1, "disagree": 0}, "mean_difference": 0.0, "mean_absolute_difference_as_percent_of_the_mean_size": 2.4, "mean_absolute_difference_in_changes_between_members_as_percent_of_their_mean_size": 11.5}}}, {"quantity": "the lowest unbonded minimum that was found at the opening before any hump of the way through, from above, over the free gas and the empty sheet (negative where it binds), in eV", "methods_and_checks": ["Plane-wave PAW DFT in VASP 6.6.1, on a neutral, free-standing sheet. r²SCAN+rVV10 (in TaS₂ and NbS₂, rev-vdW-DF2) relaxed the minima and paths, which the learned potential PET-MAD-S 1.6 proposed, and the other functionals are single points at its structures. Energies are static, with no zero-point terms. This kind missed four of its five marks against measurements, in r²SCAN+rVV10, one of them only for want of two rates. The barriers out of bilayer silica's cage for Ar, Kr and Xe are 1% under, 11% over and 22% over those that we infer from release temperatures on Ru (Zhong et al., Adv. Funct. Mater. 29, 1806583), so their rise from Ar to Xe is 57% too steep. Ten wells on graphene are 19% deeper in all than values scaled from graphite's, and neon's twice as deep. Three wells' heights are within 4%. Of twelve measured limits on rates through perfect sheets, ten are met, and for two we have no rate. We found no measured barrier for a known vacancy, boundary or hole, so those are unchecked. The search can miss a lower path or minimum. Eight random cases were searched again, harder and from another seed: seven gave the same within 2 meV, and one a top 16% higher. In cells 1.8 times as large, three cases on graphene and h-BN had tops and wells within 7%. The other functionals are at the main one's lattice constant, so part of their spread is strain. In graphene and h-BN, RPBE gains about 0.8 eV for each Å by which the sheet's bonds lengthen in all, which can be most of a low barrier, and rev-vdW-DF2 a third of that. On the chalcogenides that turns the relaxations' noise into up to 0.01 eV, or all of helium's well. "], "members": [{"member": "no defect", "r²SCAN+rVV10": -0.01, "HSE06+D3(BJ)": -0.022, "rev-vdW-DF2": -0.019, "RPBE+D3(0)": -0.026}, {"member": "one S vacancy in the upper face", "r²SCAN+rVV10": -0.021, "HSE06+D3(BJ)": -0.036, "rev-vdW-DF2": -0.027, "RPBE+D3(0)": -0.04}], "agreement": {"margin": 0.02, "all methods": {"on_each_member's_sign": {"agree": 1, "disagree": 0, "too_close_to_tell": 1}, "on_each_pair's_order": {"agree": 0, "disagree": 0, "too_close_to_tell": 1}}, "HSE06+D3(BJ) against r²SCAN+rVV10": {"on_each_member's_sign": {"agree": 1, "disagree": 0, "too_close_to_tell": 1}, "on_each_pair's_order": {"agree": 0, "disagree": 0, "too_close_to_tell": 1}, "mean_difference": -0.0135, "mean_absolute_difference_as_percent_of_the_mean_size": null, "mean_absolute_difference_in_changes_between_members_as_percent_of_their_mean_size": null}, "rev-vdW-DF2 against r²SCAN+rVV10": {"on_each_member's_sign": {"agree": 1, "disagree": 0, "too_close_to_tell": 1}, "on_each_pair's_order": {"agree": 0, "disagree": 0, "too_close_to_tell": 1}, "mean_difference": -0.0075, "mean_absolute_difference_as_percent_of_the_mean_size": null, "mean_absolute_difference_in_changes_between_members_as_percent_of_their_mean_size": null}, "RPBE+D3(0) against r²SCAN+rVV10": {"on_each_member's_sign": {"agree": 1, "disagree": 0, "too_close_to_tell": 1}, "on_each_pair's_order": {"agree": 0, "disagree": 0, "too_close_to_tell": 1}, "mean_difference": -0.0175, "mean_absolute_difference_as_percent_of_the_mean_size": null, "mean_absolute_difference_in_changes_between_members_as_percent_of_their_mean_size": null}}}]}